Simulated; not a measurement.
{"formula": "Rb3NbPo4", "space_group": "I-43m", "property": "orbital make-up of the electronic states", "method": {"name": "r²SCAN+rVV10, with Löwdin's projections of the states", "program": "our DFT code", "known_error": "In our tests on 61 crystals, our DFT code and VASP agreed within 0.05 eV on a centre and 1 point on a share nine times in ten, but another choice of orbitals often changes a share by 10 to 60% of itself, and typically moves a centre by 0.1 eV, or by 0.3 for an early metal's d and 0.7 for a metal's p."}, "notes": ["Our DFT code projects the states on free atoms' orbitals, made orthogonal by Löwdin's method, and our own script averages over energy, so counts and shares are approximate.", "A shell's centre is the mean energy of the middle 80% of its filled states, over all its element's atoms, and its marks are the means around their 10% and 90% points. Its count includes its share of the bonds, so a formally empty shell has one too.", "Energies are from the valence-band top, and states are counted down to −17 eV. A shell may have gaps between its marks, so its centre is a mean and needn't be a level. Weight in a distant band can pull a mark far out, and the centre too.", "The shares of the highest filled and the lowest empty state are means over any states that are degenerate with them. Those within 0.3 eV can differ, since a flatter band nearby can outweigh that state.", "The rest of the states lies in shells that aren't named, such as most elements' outer s, or in no orbital, as between the atoms. Most metals' empty p shells aren't projected on, so their neighbours' counts and shares take in part of that weight.", "These states are calculated without spin–orbit coupling, which would split Po 6p and Rb 4p, and could mix or swap the make-up of the band edges.", "The remaining notes are on the crystal's structure and ground state.", "Nearly all the compounds of Po from which the hull is built are copies of like elements' compounds, so a missing competing phase is likelier than usual.", "The ground state's two gaps alone don't show whether spin–orbit coupling has inverted the bands.", "Without spin–orbit coupling, the gap in r²SCAN+rVV10 of a compound of Pb, Bi or Po can be far wider than the real one, as it is in PbTe and Bi₂Te₃.", "With spin–orbit coupling a gap in r²SCAN+rVV10 is usually too narrow, unless the bands are inverted, so it needn't be nearer the real one than the gap without."], "values": {"filled_shells": {"Rb 4p": {"electrons_per_atom": 6.0, "centre_eV": -11.22, "lower_mark_eV": -11.5, "upper_mark_eV": -11.0}, "Nb 4d": {"electrons_per_atom": 4.0, "centre_eV": -1.76, "lower_mark_eV": -4.2, "upper_mark_eV": -1.1}, "Po 6p": {"electrons_per_atom": 4.7, "centre_eV": -1.35, "lower_mark_eV": -2.4, "upper_mark_eV": -0.4}}, "shares_within_0.3_eV_of_the_valence_band_top_percent": {"Po 6p": 95, "Nb 4d": 2, "the rest": 3}, "shares_within_0.3_eV_of_the_conduction_band_bottom_percent": {"Nb 4d": 66, "Po 6p": 19, "the rest": 15}, "shares_of_the_highest_filled_state_percent": {"Po 6p": 98, "the rest": 2}, "shares_of_the_lowest_empty_state_percent": {"Nb 4d": 73, "Po 6p": 9, "the rest": 19}}, "structure": {"cell": {"a": 8.878}, "sites": [["Rb", "6b", 0, 0.5, 0.5], ["Nb", "2a", 0, 0, 0], ["Po", "8c", 0.1769, 0.1769, 0.1769]], "relaxed_in": "r²SCAN+rVV10", "starting_structure": "a guess, made by putting other elements into another crystal's structure, with its cell estimated from like compounds, by learned potentials and a fit to DFT's volumes"}, "ground_state": {"method": "r²SCAN+rVV10", "program": "our DFT code", "energy_above_hull_meV_per_atom": 31, "magnetic_order": "none"}, "notes_on_the_results": {"notes": ["The highest energy at which Rb 4p holds most of the states is −10.89 eV, and the next band begins 8.05 eV above that."]}, "run_times": {"this_property": ["Our DFT code, r²SCAN+rVV10 single point with density of states (8 atoms, 4×4×4 k-mesh, 9×9×9 k-mesh for the density of states): 31 s on 16 vCPUs (Intel Xeon)."]}}